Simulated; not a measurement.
{"formula": "CaLa3Y3Se8", "space_group": "R-3m", "property": "plasma frequency and Fermi velocity", "method": {"name": "r²SCAN+rVV10", "program": "The DFT code and BoltzTraP2 26.3.1", "known_error": "In our tests on 28 metals, its plasma frequencies missed the measured ones by 13% in the median and were mostly too high, most of all in the magnets Fe and FeSn, at 1.7 and 2.6 times the measured."}, "notes": ["BoltzTraP2 interpolated the bands from 1024 irreducible k-points. The sums over the Fermi surface are at 300 K, without spin–orbit coupling. The plasma frequency is Drude's, unscreened. All electrons are taken to have one mean free path λ, which isn't calculated. Correlations that make electrons heavier are left out."], "values": {"plasma_frequency_eV": 3.88, "rms_fermi_velocity_1e5_m_per_s": 7.39, "resistivity_times_mean_free_path_1e-16_ohm_m2": 25.3, "lowest_plasma_frequency_eV": 3.77, "highest_plasma_frequency_eV": 3.94, "resistivity_times_mean_free_path_along_best_axis_1e-16_ohm_m2": 24.8, "resistivity_times_mean_free_path_along_worst_axis_1e-16_ohm_m2": 26.3}, "structure": {"cell": {"a": 8.272, "c": 20.679}, "sites": [["Ca", "3a", 0, 0, 0], ["La", "9d", 0.5, 0, 0.5], ["Y", "9e", 0.5, 0, 0], ["Se", "6c", 0, 0, 0.256], ["Se", "18h", 0.163, 0.837, 0.5875]], "relaxed_in": "r²SCAN+rVV10", "starting_structure": "a calculated one from the Alexandria database"}, "ground_state": {"method": "r²SCAN+rVV10", "program": "dft", "energy_above_hull_meV_per_atom": 19, "magnetic_order": "none"}, "notes_on_the_results": {"notes": ["The plasma frequency is 3.94 eV in the ab plane and 3.77 along c, with a root mean square of 3.88. On their own k-mesh, these sums have 0.29 states per eV and atom at the Fermi level.", "The resistivity times λ is 24.8 × 10⁻¹⁶ Ω m² in the ab plane and 26.3 along c, with a harmonic mean of 25.3."]}, "run_times": {"this_property": ["r²SCAN+rVV10 single point with band energies, 9 runs (15 atoms, 5×5×5 k-mesh): from 15 s (bands at 32 k-points) to 89 s (bands at 1,024 k-points) on 16 vCPUs (AMD EPYC), summing to 6.3 min.", "BoltzTraP2, band interpolation and Boltzmann transport, 5 runs (15 atoms, 6 bands): from 4 s (65 irreducible k-points) to 8 s (1,024 irreducible k-points) on 4 vCPUs (Intel Xeon), summing to 27 s.", "Together these used 1.7 vCPU-hours."]}}